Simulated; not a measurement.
{"formula": "TaSb", "space_group": "P4/nmm", "property": "orbital make-up of the electronic states", "method": {"name": "r²SCAN+rVV10, with Löwdin's projections of the states", "program": "our DFT code", "known_error": "In our tests on 61 crystals, our DFT code and VASP agreed within 0.05 eV on a centre and 1 point on a share nine times in ten, but another choice of orbitals often changes a share by 10 to 60% of itself, and typically moves a centre by 0.1 eV, or by 0.3 for an early metal's d and 0.7 for a metal's p."}, "notes": ["Our DFT code projects the states on free atoms' orbitals, made orthogonal by Löwdin's method, and our own script averages over energy, so counts and shares are approximate.", "A shell's centre is the mean energy of the middle 80% of its filled states, over all its element's atoms, and its marks are the means around their 10% and 90% points. Its count includes its share of the bonds, so a formally empty shell has one too.", "Energies are from the Fermi level, and states are counted down to −17 eV. A shell may have gaps between its marks, so its centre is a mean and needn't be a level. Weight in a distant band can pull a mark far out, and the centre too.", "Densities of states are of both spins, and are converged to about 5%, except beside narrow peaks and in dips. Those at the Fermi level are averaged over about 0.1 eV, so beside a steep edge they take in its tail.", "The rest of the states lies in shells that aren't named, such as most elements' outer s, or in no orbital, as between the atoms. Most metals' empty p shells aren't projected on, so their neighbours' counts and shares take in part of that weight.", "These states are calculated without spin–orbit coupling, which would split Sb 5p and Ta 5d."], "values": {"filled_shells": {"Ta 5d": {"electrons_per_atom": 4.2, "centre_eV": -2.73, "lower_mark_eV": -6.6, "upper_mark_eV": -0.9}, "Sb 5s": {"electrons_per_atom": 1.6, "centre_eV": -9.91, "lower_mark_eV": -12.2, "upper_mark_eV": -3.5}, "Sb 5p": {"electrons_per_atom": 3.3, "centre_eV": -4.01, "lower_mark_eV": -7.4, "upper_mark_eV": -1.6}}, "states_at_the_fermi_level_per_eV_per_atom": 0.25, "mean_states_per_eV_per_atom_in_ranges_from_the_fermi_level": {"−1.5 to 0 eV": 0.42, "−0.3 to 0 eV": 0.16, "0 to 0.3 eV": 0.31, "0 to 1.5 eV": 0.67}, "shares_at_the_fermi_level_percent": {"Ta 5d": 76, "Sb 5p": 14, "Sb 5s": 4, "the rest": 5}, "states_at_the_fermi_level_per_eV_per_atom_of_its_element": {"Ta 5d": 0.38, "Sb 5s": 0.019, "Sb 5p": 0.072}}, "structure": {"origin_choice": 2, "cell": {"a": 3.542, "c": 6.553}, "sites": [["Ta", "2c", 0.25, 0.25, 0.1253], ["Sb", "2c", 0.25, 0.25, 0.6726]], "relaxed_in": "r²SCAN+rVV10", "starting_structure": "a calculated one from the Alexandria database"}, "ground_state": {"method": "r²SCAN+rVV10", "program": "our DFT code", "energy_above_hull_meV_per_atom": 101, "magnetic_order": "none"}, "notes_on_the_results": {"notes": ["Within 1.5 eV of the Fermi level the density of states, per eV and atom and averaged over about 0.1 eV, is highest (0.99) at +1.30 eV. Within 1.5 eV of the Fermi level it is lowest (0.15) at −0.25 eV.", "The remaining notes are on the crystal's structure and ground state.", "Spin–orbit coupling takes the ground state's density of states at the Fermi level from 0.25 to 0.17 per eV per atom."]}, "run_times": {"this_property": ["Our DFT code, r²SCAN+rVV10 single point with density of states (4 atoms, 600 k-points, 3,610-point k-mesh for the density of states): 29 s on 4 vCPUs (AMD EPYC)."]}}